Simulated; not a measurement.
{"formula": "Ag6Ge2O7", "space_group": "P2_1", "property": "electric field gradients and quadrupole couplings", "method": {"name": "r²SCAN", "program": "dft", "known_error": "In our tests on 74 crystals, 83 quadrupole couplings of various elements lay typically 10% from the measured ones, and within 25% four times in five, though small ones can be far off."}, "notes": ["The gradients are for atoms at rest. Vzz is the tensor's principal value of largest size. A coupling is the size of eQVzz/h, for the isotope's tabulated quadrupole moment Q (Stone, IAEA, INDC(NDS)-0833, 2021). A site's number counts its element's sites in the structure's order.", "The remaining notes are on the crystal's structure and ground state.", "r²SCAN puts Cu's and Ag's filled d levels too high, so such a compound's gap is typically 0.8 to 1.5 eV too narrow, and can close."], "caution": "Some of these results are doubtful; see the notes after them.", "structure": {"cell": {"a": 5.397, "b": 10.104, "c": 15.996, "beta": 90.42}, "sites": [["Ag", "2a", 0.1911, -0.0048, 0.1735], ["Ag", "2a", 0.2026, 0.3278, 0.5734], ["Ag", "2a", 0.2284, 0.2889, 0.0844], ["Ag", "2a", 0.2202, 0.9861, 0.678], ["Ag", "2a", 0.2019, 0.7812, 0.8123], ["Ag", "2a", 0.1977, 0.7715, 0.5511], ["Ag", "2a", 0.2205, 0.4987, 0.4234], ["Ag", "2a", 0.2214, 0.5286, 0.7055], ["Ag", "2a", 0.2418, 0.7828, 0.3479], ["Ag", "2a", 0.2018, 0.7288, 0.0143], ["Ag", "2a", 0.2198, 0.5, 0.1958], ["Ag", "2a", 0.3215, 0.4793, 0.9241], ["Ge", "2a", 0.211, 0.2513, 0.7956], ["Ge", "2a", 0.2554, 0.0344, 0.9351], ["Ge", "2a", 0.2706, 0.0549, 0.4702], ["Ge", "2a", 0.2766, 0.2389, 0.3045], ["O", "2a", -0.0008, 0.1672, 0.7311], ["O", "2a", 0.053, 0.3425, 0.8742], ["O", "2a", 0.0503, 0.7288, 0.6895], ["O", "2a", 0.0545, 0.5501, 0.5427], ["O", "2a", 0.0692, 0.5388, 0.0683], ["O", "2a", 0.3652, 0.1193, 0.5662], ["O", "2a", 0.3778, 0.097, 0.028], ["O", "2a", 0.3569, 0.8695, 0.9236], ["O", "2a", 0.393, 0.1684, 0.2137], ["O", "2a", 0.3714, 0.4056, 0.3119], ["O", "2a", 0.3882, 0.8948, 0.4554], ["O", "2a", 0.3835, 0.1249, 0.8494], ["O", "2a", 0.4093, 0.1563, 0.3917], ["O", "2a", 0.4175, 0.3509, 0.7411]], "relaxed_in": "r²SCAN", "starting_structure": "a measured one from the Crystallography Open Database"}, "values": {"sites": {"Ag1": {"Vzz_1e21_V_per_m2": -15.3, "asymmetry": 0.18}, "Ag2": {"Vzz_1e21_V_per_m2": 11.3, "asymmetry": 0.41}, "Ag3": {"Vzz_1e21_V_per_m2": -5.35, "asymmetry": 0.66}, "Ag4": {"Vzz_1e21_V_per_m2": 9.34, "asymmetry": 0.61}, "Ag5": {"Vzz_1e21_V_per_m2": -12.6, "asymmetry": 0.9}, "Ag6": {"Vzz_1e21_V_per_m2": -10.7, "asymmetry": 0.42}, "Ag7": {"Vzz_1e21_V_per_m2": -12.9, "asymmetry": 0.6}, "Ag8": {"Vzz_1e21_V_per_m2": -14.0, "asymmetry": 0.22}, "Ag9": {"Vzz_1e21_V_per_m2": 14.4, "asymmetry": 0.75}, "Ag10": {"Vzz_1e21_V_per_m2": 14.0, "asymmetry": 0.86}, "Ag11": {"Vzz_1e21_V_per_m2": 9.61, "asymmetry": 0.91}, "Ag12": {"Vzz_1e21_V_per_m2": -16.4, "asymmetry": 0.46}, "Ge1": {"Vzz_1e21_V_per_m2": 6.62, "asymmetry": 0.71, "isotope": "73Ge", "quadrupole_coupling_size_MHz": 31.4, "highest_NQR_line_MHz": 5.01}, "Ge2": {"Vzz_1e21_V_per_m2": -4.39, "asymmetry": 0.87, "isotope": "73Ge", "quadrupole_coupling_size_MHz": 20.8, "highest_NQR_line_MHz": 3.25}, "Ge3": {"Vzz_1e21_V_per_m2": 6.39, "asymmetry": 0.69, "isotope": "73Ge", "quadrupole_coupling_size_MHz": 30.3, "highest_NQR_line_MHz": 4.84}, "Ge4": {"Vzz_1e21_V_per_m2": 4.45, "asymmetry": 0.96, "isotope": "73Ge", "quadrupole_coupling_size_MHz": 21.1, "highest_NQR_line_MHz": 3.24}, "O1": {"Vzz_1e21_V_per_m2": -7.47, "asymmetry": 0.94, "Vzz_axis": "at 88° to its shortest bond (to Ge)", "isotope": "17O", "quadrupole_coupling_size_MHz": 4.62, "highest_NQR_line_MHz": 1.23}, "O2": {"Vzz_1e21_V_per_m2": 6.18, "asymmetry": 0.2, "Vzz_axis": "at 12° to its shortest bond (to Ge)", "isotope": "17O", "quadrupole_coupling_size_MHz": 3.82, "highest_NQR_line_MHz": 1.14}, "O3": {"Vzz_1e21_V_per_m2": 5.72, "asymmetry": 0.36, "Vzz_axis": "towards a neighbouring Ge", "isotope": "17O", "quadrupole_coupling_size_MHz": 3.54, "highest_NQR_line_MHz": 1.04}, "O4": {"Vzz_1e21_V_per_m2": 6.04, "asymmetry": 0.23, "Vzz_axis": "at 16° to its shortest bond (to Ge)", "isotope": "17O", "quadrupole_coupling_size_MHz": 3.74, "highest_NQR_line_MHz": 1.11}, "O5": {"Vzz_1e21_V_per_m2": -7.09, "asymmetry": 0.84, "Vzz_axis": "at 88° to its shortest bond (to Ge)", "isotope": "17O", "quadrupole_coupling_size_MHz": 4.39, "highest_NQR_line_MHz": 1.19}, "O6": {"Vzz_1e21_V_per_m2": 7.19, "asymmetry": 0.58, "Vzz_axis": "towards a neighbouring Ge", "isotope": "17O", "quadrupole_coupling_size_MHz": 4.45, "highest_NQR_line_MHz": 1.26}, "O7": {"Vzz_1e21_V_per_m2": -8.06, "asymmetry": 0.82, "Vzz_axis": "at 90° to its shortest bond (to Ge)", "isotope": "17O", "quadrupole_coupling_size_MHz": 4.99, "highest_NQR_line_MHz": 1.36}, "O8": {"Vzz_1e21_V_per_m2": 6.09, "asymmetry": 0.17, "Vzz_axis": "at 13° to its shortest bond (to Ge)", "isotope": "17O", "quadrupole_coupling_size_MHz": 3.77, "highest_NQR_line_MHz": 1.12}, "O9": {"Vzz_1e21_V_per_m2": 7.26, "asymmetry": 0.78, "Vzz_axis": "towards a neighbouring Ge", "isotope": "17O", "quadrupole_coupling_size_MHz": 4.49, "highest_NQR_line_MHz": 1.23}, "O10": {"Vzz_1e21_V_per_m2": 5.89, "asymmetry": 0.26, "Vzz_axis": "towards a neighbouring Ge", "isotope": "17O", "quadrupole_coupling_size_MHz": 3.65, "highest_NQR_line_MHz": 1.08}, "O11": {"Vzz_1e21_V_per_m2": 6.19, "asymmetry": 0.27, "Vzz_axis": "towards a neighbouring Ge", "isotope": "17O", "quadrupole_coupling_size_MHz": 3.83, "highest_NQR_line_MHz": 1.13}, "O12": {"Vzz_1e21_V_per_m2": 10.0, "asymmetry": 0.84, "Vzz_axis": "at 29° to its shortest bond (to Ge)", "isotope": "17O", "quadrupole_coupling_size_MHz": 6.19, "highest_NQR_line_MHz": 1.68}, "O13": {"Vzz_1e21_V_per_m2": 10.5, "asymmetry": 0.68, "Vzz_axis": "at 25° to its shortest bond (to Ge)", "isotope": "17O", "quadrupole_coupling_size_MHz": 6.52, "highest_NQR_line_MHz": 1.82}, "O14": {"Vzz_1e21_V_per_m2": -7.73, "asymmetry": 0.94, "Vzz_axis": "at 88° to its shortest bond (to Ge)", "isotope": "17O", "quadrupole_coupling_size_MHz": 4.78, "highest_NQR_line_MHz": 1.28}}}, "ground_state": {"method": "r²SCAN", "program": "dft", "energy_above_hull_meV_per_atom": 17, "magnetic_order": "none"}, "notes_on_the_results": {"notes": ["By Löwdin's projections, O12's p orbital along the axis of Vzz holds 1.51 electrons, and the two across it 1.78 each on average; O13's p orbital along the axis of Vzz holds 1.51 electrons, and the two across it 1.79 each on average; O7's p orbital along the axis of Vzz holds 1.83 electrons, and the two across it 1.64 each on average. These counts move charge from anions to cations, so they compare only between sites with like neighbours, and to about 0.03 electron. In our tests such counts followed large changes of a gradient, but not always those of about 10%.", "Where the asymmetry is near 1, Vzz's sign and axis say little.", "The remaining notes are on the crystal's structure and ground state.", "The crystal's relaxation moved far from the starting structure."]}, "run_times": {"this_property": ["r²SCAN single point with electric field gradients (60 atoms, 48 k-points): 2.0 min on 16 vCPUs (Intel Xeon).", "r²SCAN single point (60 atoms, 48 k-points): 4.6 min on 16 vCPUs (Intel Xeon).", "Together these used 1.8 vCPU-hours."]}}